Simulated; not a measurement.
{"material": "monolayer SnSe on Ca₂N", "family": "contacts to monolayer semiconductors", "design": {"channel": "SnSe", "contact": "Ca2N", "face": null}, "system": "monolayer SnSe on Ca₂N", "channel": "SnSe", "contact": "Ca₂N", "contact_structure": "rhombohedral", "contact_face": "(0001)", "method": "One unstrained sheet on a slab of the contact, relaxed in r²SCAN+rVV10 by our DFT code, with 0.1 eV of Gaussian smearing, from a structure that the learned potential PET-MAD had chosen and relaxed. The Fermi level and the electrostatic potential are from r²SCAN+rVV10 single points in our DFT code. The work of separation is from r²SCAN+rVV10 single points on the whole and its two parts, in our DFT code. The free sheet's HSE06 band edges, from our DFT code, with corrections for spin–orbit coupling and the k-mesh from r²SCAN+rVV10 in VASP 6.6.1 (our patched build), are placed by the electrostatic potential at the sheet's innermost atoms. The values are the cells' weighted mean.", "check_against_measurements": {"summary": "Against published spectra of 18 monolayers on clean conductors (such as those of Bruix et al.), hole barriers were 0.20 eV off (root mean square, and 0.64 at worst), and the change from one channel to another 0.13 eV off, while three monolayer transistors' electron barriers (Xing et al. and Liu et al.) were 0.16 to 0.63 eV under the calculated ones. The change from one contact to another is much less sure: in those spectra it was 0.23 eV off, no better than predicting no change (0.20), and in devices, mostly of thicker flakes that were calculated as one sheet, it was 0.34 eV off against 0.42, a gain that rests on one laboratory's series, with only 5 of 14 large calculated changes measured at half their size or more. One more measured contact gave no result, as its relaxation didn't settle. A later comparison, with one spectrum each of MoSSe, WSSe, PtTe₂, phosphorene, arsenene and PbI₂ (such as that of Sakano et al.), was worse: their hole barriers were 0.38 eV off (0.73 for phosphorene), and a change of channel 0.41 eV, against 0.73 for predicting none. Beyond those, only the dichalcogenides of Mo and W, PtSe₂, InSe and GaSe were compared. The other properties, the metallic compounds and most of the other contacts weren't.", "properties": {"electron barrier": {"bar": "missed, with an error of 0.23 eV in a change of contact in spectra, against 0.20 for predicting no change, though it met the bar in devices and, over all the spectra, for a change of channel", "least_change_taken_as_resolved": "0.45 eV"}, "hole barrier": {"bar": "missed, with an error of 0.23 eV in a change of contact in spectra, against 0.20 for predicting no change, though it met the bar in devices and, over all the spectra, for a change of channel", "least_change_taken_as_resolved": "0.45 eV"}}, "failed": {"a barrier's change between two contacts, against spectra": "an error in a change of 0.23 eV, against a bar of 0.40 and 0.20 for predicting no change, though it beat that against devices"}}, "limits": "This is an ideal, clean and static contact to an undoped sheet, unlike a metal that is evaporated straight onto one. The free sheet's edges are moved rigidly, which leaves out the contact's screening of the gap and the mixing of their states. Barriers read from transistors can be far lower. Only pure Fe, Co and Ni have spin, and no charge density wave is looked for, though a contact's free top layer can relax into one. The sheet can shift one thin slab's work function by up to about 0.3 eV.", "caution": "Some of these results are doubtful; see the notes after them.", "definitions": "The electron barrier is the sheet's conduction edge less the Fermi level, and the hole barrier the Fermi level less its valence edge. The spacing is between the two facing planes of atoms. Each element of the sheet's lower face counts as a plane of its own, and the spacing is to the mean height of whichever lies lower. The work of separation parts the two without letting either relax.", "free_sheet": {"structure": "puckered", "lattice_A": [4.163, 4.5], "ionisation_energy_eV": 4.752, "electron_affinity_eV": 3.206}, "values": {"electron_barrier_eV": 0.636, "hole_barrier_eV": 0.909, "work_function_of_slab_underside_eV": 3.616, "vacuum_level_change_on_adding_sheet_eV": 0.561, "rigid_work_of_separation_J_per_m2": 2.348, "spacing_between_outer_planes_A": 2.446}, "cells": [{"contact_thickness": "2 layers", "contact_strains": [0.0108, -0.0178], "area_A2": 187.35, "weight": 1, "values": {"electron_barrier_eV": 0.636, "hole_barrier_eV": 0.909, "work_function_of_slab_underside_eV": 3.616, "vacuum_level_change_on_adding_sheet_eV": 0.561, "rigid_work_of_separation_J_per_m2": 2.348, "spacing_between_outer_planes_A": 2.446}, "largest_force_eV_per_A": 0.035, "structure_from_learned_potential": {"cell_A": [[8.326, 4.5, 0.0], [-8.326, 18.001, 0.0], [0.0, 0.0, 29.302]], "symbols": ["Sn", "Sn", "Se", "Se", "Sn", "Sn", "Se", "Se", "Sn", "Sn", "Se", "Se", "Sn", "Sn", "Se", "Se", "Sn", "Sn", "Se", "Se", "Sn", "Sn", "Se", "Se", "Sn", "Sn", "Se", "Se", "Sn", "Sn", "Se", "Se", "Sn", "Sn", "Se", "Se", "Sn", "Sn", "Se", "Se", "Ca", "Ca", "Ca", "Ca", "Ca", "Ca", "Ca", "Ca", "Ca", "Ca", "Ca", "Ca", "Ca", "Ca", "Ca", "Ca", "Ca", "N", "N", "N", "N", "N", "N", "N", "N", "N", "N", "N", "N", "N", "N", "N", "N", "N", "Ca", "Ca", "Ca", "Ca", "Ca", "Ca", "Ca", "Ca", "Ca", "Ca", "Ca", "Ca", "Ca", "Ca", "Ca", "Ca", "Ca", "Ca", "Ca", "Ca", "Ca", "Ca", "Ca", "Ca", "Ca", "Ca", "Ca", "Ca", "Ca", "Ca", "Ca", "Ca", "Ca", "Ca", "N", "N", "N", "N", "N", "N", "N", "N", "N", "N", "N", "N", "N", "N", "N", "N", "N", "Ca", "Ca", "Ca", "Ca", "Ca", "Ca", "Ca", "Ca", "Ca", "Ca", "Ca", "Ca", "Ca", "Ca", "Ca", "Ca", "Ca"], "positions_A": [[-8.573, 29.172, 18.446], [-6.434, 31.115, 21.006], [-8.775, 28.43, 22.302], [-6.572, 31.605, 18.107], [-8.112, 33.816, 18.432], [-6.039, 35.638, 21.115], [-8.26, 33.98, 21.021], [-5.826, 35.952, 18.358], [-8.307, 38.154, 18.515], [-6.236, 40.281, 21.148], [-8.121, 38.068, 21.044], [-6.43, 40.58, 18.367], [-4.248, 20.107, 18.509], [-2.238, 22.396, 21.243], [-4.339, 20.119, 21.062], [-2.054, 22.065, 18.429], [-4.288, 24.402, 18.534], [-2.691, 27.156, 21.213], [-4.416, 24.175, 21.099], [-2.667, 26.67, 18.381], [-5.876, 28.338, 18.774], [-2.304, 31.183, 21.27], [-4.492, 29.184, 21.946], [-2.03, 31.194, 18.351], [-3.337, 33.939, 18.809], [-1.412, 35.02, 20.802], [-4.557, 33.099, 21.152], [-1.996, 36.702, 18.009], [-4.122, 38.248, 18.492], [-2.036, 40.391, 21.145], [-4.071, 38.438, 21.068], [-2.123, 40.626, 18.362], [-0.23, 24.542, 18.576], [1.84, 26.715, 21.157], [-0.374, 24.547, 21.121], [1.72, 26.631, 18.364], [-0.5, 28.818, 18.551], [1.874, 31.759, 21.492], [-0.381, 28.775, 21.127], [1.782, 30.326, 18.0], [4.92, 5.16, 15.732], [2.422, 2.586, 15.764], [-0.001, -0.088, 15.816], [3.862, 8.662, 15.814], [1.486, 6.012, 15.712], [-1.023, 3.419, 15.794], [2.905, 12.097, 15.818], [0.5, 9.445, 15.757], [-1.996, 6.844, 15.78], [2.032, 15.539, 15.775], [-0.46, 12.908, 15.755], [-2.866, 10.238, 15.777], [1.027, 18.908, 15.734], [-1.495, 16.319, 15.754], [-3.882, 13.657, 15.752], [-2.413, 19.77, 15.761], [-4.913, 17.162, 15.755], [1.974, 8.034, 14.41], [-0.498, 5.388, 14.554], [5.385, 7.226, 14.565], [1.007, 11.486, 14.465], [-1.452, 8.812, 14.482], [4.407, 10.684, 14.608], [0.031, 14.944, 14.512], [-2.43, 12.269, 14.471], [3.466, 14.119, 14.548], [-0.965, 18.364, 14.521], [-3.435, 15.726, 14.512], [-5.846, 13.058, 14.474], [6.392, 3.789, 14.52], [-4.402, 19.166, 14.558], [-6.855, 16.506, 14.567], [2.954, 4.571, 14.506], [0.482, 1.947, 14.582], [3.447, 6.635, 13.251], [0.968, 3.975, 13.281], [6.869, 5.838, 13.303], [2.471, 10.072, 13.273], [-0.006, 7.426, 13.244], [5.856, 9.273, 13.329], [1.507, 13.509, 13.289], [-0.949, 10.864, 13.251], [-3.433, 8.204, 13.3], [0.512, 16.926, 13.262], [-1.936, 14.296, 13.267], [-4.378, 11.63, 13.258], [-0.465, 20.39, 13.285], [-2.923, 17.75, 13.273], [-5.371, 15.095, 13.272], [4.418, 3.17, 13.26], [-6.375, 18.539, 13.301], [6.367, 3.883, 9.511], [-4.408, 19.236, 9.511], [-6.857, 16.589, 9.511], [5.388, 7.324, 9.511], [2.939, 4.677, 9.511], [0.49, 2.03, 9.511], [4.408, 10.765, 9.511], [1.959, 8.118, 9.511], [-0.49, 5.471, 9.511], [3.428, 14.207, 9.511], [0.98, 11.56, 9.511], [-1.469, 8.912, 9.511], [-5.877, 13.148, 9.511], [0.0, 15.001, 9.511], [-2.449, 12.354, 9.511], [-0.98, 18.442, 9.511], [-3.428, 15.795, 9.511], [3.428, 6.706, 8.212], [0.98, 4.059, 8.212], [6.857, 5.912, 8.212], [2.449, 10.148, 8.212], [0.0, 7.5, 8.212], [5.877, 9.354, 8.212], [1.469, 13.589, 8.212], [-0.98, 10.942, 8.212], [-3.428, 8.295, 8.212], [0.49, 17.03, 8.212], [-1.959, 14.383, 8.212], [-4.408, 11.736, 8.212], [-0.49, 20.472, 8.212], [-2.939, 17.824, 8.212], [-5.388, 15.177, 8.212], [4.408, 3.265, 8.212], [-6.367, 18.619, 8.212], [4.898, 5.294, 7.0], [2.449, 2.647, 7.0], [0.0, 0.0, 7.0], [3.918, 8.736, 7.0], [1.469, 6.089, 7.0], [-0.98, 3.441, 7.0], [2.939, 12.177, 7.0], [0.49, 9.53, 7.0], [-1.959, 6.883, 7.0], [1.959, 15.618, 7.0], [-0.49, 12.971, 7.0], [-2.939, 10.324, 7.0], [0.98, 19.06, 7.0], [-1.469, 16.413, 7.0], [-3.918, 13.766, 7.0], [-2.449, 19.854, 7.0], [-4.898, 17.207, 7.0]]}, "structure_after_dft": {"cell_A": [[8.326, 4.5, 0.0], [-8.326, 18.001, 0.0], [0.0, 0.0, 29.302]], "symbols": ["Sn", "Sn", "Se", "Se", "Sn", "Sn", "Se", "Se", "Sn", "Sn", "Se", "Se", "Sn", "Sn", "Se", "Se", "Sn", "Sn", "Se", "Se", "Sn", "Sn", "Se", "Se", "Sn", "Sn", "Se", "Se", "Sn", "Sn", "Se", "Se", "Sn", "Sn", "Se", "Se", "Sn", "Sn", "Se", "Se", "Ca", "Ca", "Ca", "Ca", "Ca", "Ca", "Ca", "Ca", "Ca", "Ca", "Ca", "Ca", "Ca", "Ca", "Ca", "Ca", "Ca", "N", "N", "N", "N", "N", "N", "N", "N", "N", "N", "N", "N", "N", "N", "N", "N", "N", "Ca", "Ca", "Ca", "Ca", "Ca", "Ca", "Ca", "Ca", "Ca", "Ca", "Ca", "Ca", "Ca", "Ca", "Ca", "Ca", "Ca", "Ca", "Ca", "Ca", "Ca", "Ca", "Ca", "Ca", "Ca", "Ca", "Ca", "Ca", "Ca", "Ca", "Ca", "Ca", "Ca", "Ca", "N", "N", "N", "N", "N", "N", "N", "N", "N", "N", "N", "N", "N", "N", "N", "N", "N", "Ca", "Ca", "Ca", "Ca", "Ca", "Ca", "Ca", "Ca", "Ca", "Ca", "Ca", "Ca", "Ca", "Ca", "Ca", "Ca", "Ca"], "positions_A": [[-8.043, 29.384, 18.947], [-6.832, 30.667, 21.419], [-9.067, 27.707, 21.81], [-6.709, 31.692, 17.951], [-8.296, 33.787, 18.396], [-6.057, 35.227, 21.086], [-8.466, 33.848, 20.975], [-5.966, 35.832, 18.312], [-8.504, 38.105, 18.478], [-6.462, 40.229, 21.124], [-8.346, 38.067, 20.988], [-6.559, 40.495, 18.314], [-4.418, 20.025, 18.491], [-2.375, 22.33, 21.172], [-4.526, 20.098, 21.029], [-2.243, 22.05, 18.369], [-4.502, 24.63, 18.457], [-2.788, 27.085, 21.593], [-4.53, 24.168, 20.981], [-2.6, 26.676, 18.222], [-4.916, 28.856, 19.382], [-2.814, 30.648, 21.25], [-3.387, 29.069, 23.436], [-2.203, 31.146, 18.057], [-3.103, 33.755, 18.857], [-1.61, 34.655, 21.316], [-4.9, 32.75, 20.913], [-2.089, 36.59, 18.085], [-4.322, 38.069, 18.479], [-2.202, 40.264, 21.131], [-4.244, 38.341, 21.026], [-2.344, 40.558, 18.339], [-0.439, 24.589, 18.511], [1.722, 26.73, 21.073], [-0.427, 24.418, 21.047], [1.579, 26.62, 18.299], [-0.408, 29.104, 18.497], [2.688, 32.596, 22.279], [-0.582, 28.731, 21.026], [1.804, 30.887, 18.385], [4.85, 5.159, 15.771], [2.337, 2.542, 15.784], [-0.074, -0.115, 15.838], [3.827, 8.635, 15.832], [1.414, 5.982, 15.816], [-1.087, 3.389, 15.74], [2.874, 12.095, 15.855], [0.359, 9.383, 15.866], [-2.06, 6.767, 15.754], [1.93, 15.517, 15.731], [-0.521, 12.894, 15.832], [-2.985, 10.17, 15.701], [0.962, 18.876, 15.747], [-1.592, 16.277, 15.762], [-3.959, 13.602, 15.777], [-2.488, 19.743, 15.792], [-4.978, 17.124, 15.785], [1.88, 7.987, 14.549], [-0.549, 5.352, 14.515], [5.314, 7.197, 14.523], [0.923, 11.42, 14.608], [-1.532, 8.78, 14.427], [4.327, 10.634, 14.574], [-0.065, 14.903, 14.49], [-2.5, 12.229, 14.506], [3.379, 14.082, 14.489], [-1.041, 18.328, 14.541], [-3.514, 15.689, 14.517], [-5.922, 13.029, 14.454], [6.314, 3.759, 14.543], [-4.468, 19.131, 14.562], [-6.921, 16.471, 14.574], [2.878, 4.546, 14.559], [0.417, 1.902, 14.553], [3.352, 6.595, 13.319], [0.918, 3.95, 13.296], [6.796, 5.79, 13.301], [2.359, 10.02, 13.366], [-0.052, 7.381, 13.286], [5.782, 9.236, 13.289], [1.407, 13.448, 13.316], [-1.007, 10.825, 13.304], [-3.506, 8.152, 13.263], [0.419, 16.899, 13.266], [-2.018, 14.254, 13.289], [-4.448, 11.609, 13.247], [-0.537, 20.354, 13.318], [-3.004, 17.716, 13.297], [-5.439, 15.065, 13.286], [4.345, 3.142, 13.308], [-6.442, 18.496, 13.316], [6.367, 3.883, 9.456], [-4.408, 19.236, 9.456], [-6.857, 16.589, 9.456], [5.388, 7.324, 9.456], [2.939, 4.677, 9.456], [0.49, 2.03, 9.456], [4.408, 10.765, 9.456], [1.959, 8.118, 9.456], [-0.49, 5.471, 9.456], [3.428, 14.207, 9.456], [0.98, 11.56, 9.456], [-1.469, 8.912, 9.456], [-5.877, 13.148, 9.456], [0.0, 15.001, 9.456], [-2.449, 12.354, 9.456], [-0.98, 18.442, 9.456], [-3.428, 15.795, 9.456], [3.428, 6.706, 8.132], [0.98, 4.059, 8.132], [6.857, 5.912, 8.132], [2.449, 10.148, 8.132], [0.0, 7.5, 8.132], [5.877, 9.354, 8.132], [1.469, 13.589, 8.132], [-0.98, 10.942, 8.132], [-3.428, 8.295, 8.132], [0.49, 17.03, 8.132], [-1.959, 14.383, 8.132], [-4.408, 11.736, 8.132], [-0.49, 20.472, 8.132], [-2.939, 17.824, 8.132], [-5.388, 15.177, 8.132], [4.408, 3.265, 8.132], [-6.367, 18.619, 8.132], [4.898, 5.294, 6.952], [2.449, 2.647, 6.952], [0.0, 0.0, 6.952], [3.918, 8.736, 6.952], [1.469, 6.089, 6.952], [-0.98, 3.441, 6.952], [2.939, 12.177, 6.952], [0.49, 9.53, 6.952], [-1.959, 6.883, 6.952], [1.959, 15.618, 6.952], [-0.49, 12.971, 6.952], [-2.939, 10.324, 6.952], [0.98, 19.06, 6.952], [-1.469, 16.413, 6.952], [-3.918, 13.766, 6.952], [-2.449, 19.854, 6.952], [-4.898, 17.207, 6.952]]}}], "notes_on_the_results": {"notes": ["the contact's top layer has distorted, by up to 0.10 Å, as in a charge density wave that fits this cell or by the sheet's pull, while the slab's bottom was held flat, so the barriers and the step in the vacuum level include any change that this makes in the contact", "the atoms of the sheet's second plane, which is its lowest when free, lie from 2.61 to 3.59 Å over the contact's top plane, and the barriers are means over places that differ by up to 0.90 eV", "a bond in the sheet has changed by over 10%, so the barriers only say where the free sheet's edges would lie"]}, "run_times": ["starting structure from the learned potential PET-MAD (142 atoms): 124 s on 16 vCPUs (AMD EPYC).", "r²SCAN+rVV10 relaxation in our DFT code, 3 runs (142 atoms): 1,978 to 5,807 s each on 60 vCPUs (AMD EPYC, Intel Xeon).", "r²SCAN+rVV10 single point in our DFT code (142 atoms): 599 s on 60 vCPUs (AMD EPYC).", "r²SCAN+rVV10 single points on the whole and its two parts in our DFT code (142 atoms): 550 s on 60 vCPUs (AMD EPYC)."]}